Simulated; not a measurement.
{"material": "NbTe2", "space_group": "C2/m (12)", "method": "Plane-wave PAW DFT in our DFT code, on a perfect, fully ordered crystal, which may really be disordered, or stable only at another pressure or temperature. The main method, r²SCAN, relaxed it at 0 K within its space group, and searched its primitive cell for a lower electronic or magnetic state. Its Fermi surface is in r²SCAN, PBEsol, LAK (the meta-GGA of Lebeda, Aschebrock and Kümmel), HSE06 and r²SCAN with spin–orbit coupling, all from that structure and any moments, with no further search. Spin–orbit coupling is left out unless it's named. The interpolated bands were cut into sheets at a row of energies, for a thermal mean at 295 K, and Chambers's formula was summed over the electrons' semiclassical orbits on them, without magnetic breakdown. Except in any section on phonons, the scattering isn't calculated. Every state is assumed to have either the same mean free path λ or the same relaxation time, whose size then cancels from the weak-field Hall coefficient.", "definitions": "The Hall tensor R is that of E = (R B) × J, and is negative for electrons. Its mean is a third of its trace. The Hall density is 1/|eR|, from that mean, and counts the carriers only for a single round pocket. ρλ is the resistivity times an equal path, and its mean is that of the mean conductivity. The Hall mobility is the size of the mean R over the mean resistivity, so in an anisotropic metal it mixes directions. It's left out where the anisotropy is extreme, or puts it above the mobility for every choice of axes. The ballistic conductance is per area of the named plane. x lies along a, y in the plane of a and b, and z at right angles to both.", "tests": "Our tests, as shares of a Hall tensor's largest component (or of 0.5e-10 m³/C, if that is more), for assumed scattering: in the main method, finer meshes and sheets moved about 4,000 metals' tensors at 0 K by a median 0.3%, about one in 100 by over 10%, and the worst by 56%. Our own sum over the triangles stands in for the orbits where the usual sheets failed, where ρλ differs over tenfold between directions, or where the tensors at 0 and 295 K lie very far apart. In PBEsol, VASP with BoltzTraP2 repeated 131 cells of up to 8 atoms within a median 2.5% for equal paths and 5% for equal times, though a tenth were over about 20% off, and the worst 73%. The finer settings moved the mean transverse magnetoresistance at 100 T nm by a median 0.3% of itself and up to 20%, where it's over 0.001%. HSE06's k-mesh is twice as coarse as the others', and neither it nor the phonons' meshes were tested.", "lab_check": "Our Hall coefficients missed their lab check, which was fixed beforehand for equal paths. In 15 nonmagnetic compounds at room temperature, two of them silicides and none an aluminide, the main method's differed from the measured ones by a median 59%, with one sign wrong, and 5 of 14 elements' signs were wrong too. For equal times the compounds' differed by 57%, with no sign wrong. With the phonons' own scattering they differed by 39%, with no sign wrong, in the 14 that gave a value. Most of the measurements are of films or were read off figures, and three doubtful ones were left out. Other studies of three of our worst misses, which we looked for only afterwards, differ from those used by up to tenfold and lie nearer to ours, so these figures may overstate our errors up to twofold.", "series": ["The Nb–Te system: Hall coefficients", "Crystals in C2/m with 2+2+2 Te and 1+2 X in the primitive cell: Hall coefficients"], "doubts": ["Dispersion may matter to its structure, and was left out, so any weakly bound layers or chains may lie too far apart.", "Some of these results are doubtful; see the notes after them."], "with_the_phonons'_scattering": "Its phonons weren't calculated, so its stability is unchecked too.", "Hall_coefficient_at_295_K_for_assumed_scattering_1e-10_m3_C": {"r²SCAN": {"equal_mean_free_paths": {"xx": 16.6, "xz": -6.9, "yy": -29.3, "zx": -10.2, "zz": 14.5, "mean": 0.59}, "equal_relaxation_times": {"xx": 15.6, "xz": -4.72, "yy": -18.3, "zx": -7.36, "zz": 15.2, "mean": 4.16}}, "PBEsol": {"equal_mean_free_paths": {"xx": 14.5, "xz": -3.51, "yy": -23.0, "zx": -5.77, "zz": 9.28, "mean": 0.24}, "equal_relaxation_times": {"xx": 14.3, "xz": -2.41, "yy": -13.4, "zx": -4.31, "zz": 12.0, "mean": 4.32}}, "LAK": {"equal_mean_free_paths": {"xx": 17.5, "xz": -8.27, "yy": -31.7, "zx": -12.5, "zz": 16.4, "mean": 0.729}, "equal_relaxation_times": {"xx": 15.9, "xz": -5.41, "yy": -19.9, "zx": -8.54, "zz": 16.5, "mean": 4.18}}, "HSE06": {"equal_mean_free_paths": {"xx": 17.0, "xz": -8.69, "yy": -32.4, "zx": -13.1, "zz": 19.1, "mean": 1.21}, "equal_relaxation_times": {"xx": 15.4, "xz": -5.5, "yy": -21.9, "zx": -8.71, "zz": 17.7, "mean": 3.75}}, "r²SCAN with spin–orbit coupling": {"equal_mean_free_paths": {"xx": 16.6, "xz": -5.42, "yy": -19.9, "zx": -8.13, "zz": 19.1, "mean": 5.26}, "equal_relaxation_times": {"xx": 16.8, "xz": -2.57, "yy": -4.53, "zx": -4.03, "zz": 19.1, "mean": 10.4}}}, "its_mean_for_equal_paths": {"sign": "All 5 methods with a value have it positive, though they share that assumption.", "range_across_methods_1e-10_m3_C": 5.02, "as_percent_of_their_mean_size": 310.0}, "from_that_mean": {"r²SCAN with spin–orbit coupling": {"sign": "as of holes", "Hall_density_1e22_per_cm3": 1.19, "Hall_density_per_atom": 0.329, "Hall_mobility_for_each_nm_of_path_cm2_V_s": 1.13}}, "by_band_in_r²SCAN_for_equal_paths": {"about": "The bands near the Fermi level, upwards in energy, but for those with next to no part. Two that a screw axis sticks together on a face of the zone count as one.", "bands": [{"percent_of_the_conductivity": 0.0, "part_of_the_mean_Hall_coefficient_1e-10_m3_C": 0.014}, {"percent_of_the_conductivity": 49.3, "part_of_the_mean_Hall_coefficient_1e-10_m3_C": 19.0}, {"percent_of_the_conductivity": 50.6, "part_of_the_mean_Hall_coefficient_1e-10_m3_C": -18.4}, {"percent_of_the_conductivity": 0.0, "part_of_the_mean_Hall_coefficient_1e-10_m3_C": -0.02}]}, "magnetoresistance": {"about": "The rise of the resistivity in a field, in % and to no finer than 0.001, for equal paths. It depends only on the field times the path. A mean is over fields and currents along x, y and z. These values have no lab check.", "transverse_mean": {"r²SCAN": {"100 T nm": 3.4, "1000 T nm": 64.0}, "PBEsol": {"100 T nm": 3.6, "1000 T nm": 68.0}, "LAK": {"100 T nm": 3.2, "1000 T nm": 64.0}, "HSE06": {"100 T nm": 3.1, "1000 T nm": 62.0}, "r²SCAN with spin–orbit coupling": {"100 T nm": 2.8, "1000 T nm": 60.0}}, "longitudinal_mean": {"r²SCAN": {"100 T nm": 2.3, "1000 T nm": 34.0}, "PBEsol": {"100 T nm": 2.2, "1000 T nm": 36.0}, "LAK": {"100 T nm": 2.2, "1000 T nm": 34.0}, "HSE06": {"100 T nm": 2.2, "1000 T nm": 36.0}, "r²SCAN with spin–orbit coupling": {"100 T nm": 1.8, "1000 T nm": 30.0}}, "in_r²SCAN_at_100_T_nm": {"field along x": {"current along x": 3.5, "current along y": 3.1, "current along z": 4.2}, "field along y": {"current along x": 3.1, "current along y": 0.73, "current along z": 2.1}, "field along z": {"current along x": 5.1, "current along y": 2.8, "current along z": 2.5}}}, "Fermi_surface": {"r²SCAN": {"rho_lambda_1e-16_ohm_m2": {"xx": 103.0, "xz": 4.07, "yy": 21.5, "zx": 4.07, "zz": 70.7, "mean": 42.7}, "mean_speed_1e5_m_s": 3.54, "ballistic_conductance_1e15_S_m2": {"(001)": 0.131, "(100)": 0.101, "(010)": 0.271, "(110)": 0.265, "(101)": 0.126, "(011)": 0.255, "(111)": 0.243}}, "PBEsol": {"rho_lambda_1e-16_ohm_m2": {"xx": 94.7, "xz": 6.81, "yy": 22.1, "zx": 6.81, "zz": 64.0, "mean": 41.9}, "mean_speed_1e5_m_s": 3.43, "ballistic_conductance_1e15_S_m2": {"(001)": 0.141, "(100)": 0.105, "(010)": 0.269, "(110)": 0.263, "(101)": 0.133, "(011)": 0.253, "(111)": 0.242}}, "LAK": {"rho_lambda_1e-16_ohm_m2": {"xx": 108.0, "xz": 3.77, "yy": 21.1, "zx": 3.77, "zz": 71.7, "mean": 42.4}, "mean_speed_1e5_m_s": 3.61, "ballistic_conductance_1e15_S_m2": {"(001)": 0.13, "(100)": 0.0993, "(010)": 0.276, "(110)": 0.269, "(101)": 0.125, "(011)": 0.259, "(111)": 0.247}}, "HSE06": {"rho_lambda_1e-16_ohm_m2": {"xx": 110.0, "xz": 2.48, "yy": 20.5, "zx": 2.48, "zz": 72.1, "mean": 41.8}, "mean_speed_1e5_m_s": 4.11, "ballistic_conductance_1e15_S_m2": {"(001)": 0.13, "(100)": 0.0987, "(010)": 0.282, "(110)": 0.275, "(101)": 0.126, "(011)": 0.264, "(111)": 0.252}}, "r²SCAN with spin–orbit coupling": {"rho_lambda_1e-16_ohm_m2": {"xx": 125.0, "xz": 8.53, "yy": 22.9, "zx": 8.53, "zz": 81.3, "mean": 46.7}, "mean_speed_1e5_m_s": 3.38, "ballistic_conductance_1e15_S_m2": {"(001)": 0.118, "(100)": 0.0869, "(010)": 0.254, "(110)": 0.248, "(101)": 0.111, "(011)": 0.238, "(111)": 0.226}}}, "at_0_K": {"Hall_coefficient_1e-10_m3_C": {"r²SCAN": {"equal_mean_free_paths": {"xx": 15.6, "xz": -9.02, "yy": -33.3, "zx": -13.6, "zz": 16.6, "mean": -0.351}, "equal_relaxation_times": {"xx": 16.9, "xz": -6.63, "yy": -18.6, "zx": -10.4, "zz": 18.0, "mean": 5.42}}, "PBEsol": {"equal_mean_free_paths": {"xx": 14.4, "xz": -3.6, "yy": -33.0, "zx": -6.02, "zz": 8.98, "mean": -3.21}, "equal_relaxation_times": {"xx": 15.5, "xz": -3.08, "yy": -16.3, "zx": -5.72, "zz": 12.1, "mean": 3.73}}, "LAK": {"equal_mean_free_paths": {"xx": 18.5, "xz": -12.0, "yy": -33.8, "zx": -18.5, "zz": 19.6, "mean": 1.46}, "equal_relaxation_times": {"xx": 16.8, "xz": -7.16, "yy": -19.5, "zx": -11.4, "zz": 18.6, "mean": 5.29}}, "HSE06": {"equal_mean_free_paths": {"xx": 16.4, "xz": -11.0, "yy": -35.8, "zx": -16.9, "zz": 19.2, "mean": -0.085}, "equal_relaxation_times": {"xx": 15.4, "xz": -6.55, "yy": -20.8, "zx": -10.5, "zz": 18.5, "mean": 4.4}}, "r²SCAN with spin–orbit coupling": {"equal_mean_free_paths": {"xx": 14.6, "xz": -6.23, "yy": -14.7, "zx": -8.62, "zz": 22.9, "mean": 7.63}, "equal_relaxation_times": {"xx": 17.5, "xz": -3.37, "yy": 0.849, "zx": -4.98, "zz": 22.1, "mean": 13.5}}}, "largest_change_of_a_component_with_finer_meshes_and_sheets_in_r²SCAN": {"equal_mean_free_paths": {"1e-10_m3_C": 0.11, "percent_of_the_largest_component": 0.3}, "equal_relaxation_times": {"1e-10_m3_C": 0.07, "percent_of_the_largest_component": 0.4}}}, "copper_calculated_likewise": {"Hall_coefficient_at_295_K_1e-10_m3_C": {"with_the_phonons'_scattering": {"r²SCAN": -0.399, "PBEsol": -0.389, "RPBE": -0.477}, "equal_mean_free_paths": {"r²SCAN": -0.357, "PBEsol": -0.358, "LAK": -0.35, "HSE06": -0.375}, "equal_relaxation_times": {"r²SCAN": -0.452, "PBEsol": -0.453, "LAK": -0.444, "HSE06": -0.472}}, "transverse_magnetoresistance_at_100_T_nm_percent": {"r²SCAN": 0.027, "PBEsol": 0.027, "LAK": 0.027, "HSE06": 0.028}}, "structure_in_r²SCAN": {"conventional_cell": {"lengths_A": [15.1117, 3.6946, 9.6299], "angles_deg": [90.0, 111.83, 90.0]}, "primitive_vectors_A": [[7.5558, -1.8473, 0.0], [7.5558, 1.8473, 0.0], [-3.5802, 0.0, 8.9397]], "fractional_sites": [["Nb", 0.0, 0.0, 0.0], ["Nb", 0.3618, 0.3618, 0.7107], ["Nb", 0.6382, 0.6382, 0.2893], ["Te", 0.0066, 0.0066, 0.3033], ["Te", 0.9934, 0.9934, 0.6967], ["Te", 0.2934, 0.2934, 0.3833], ["Te", 0.7066, 0.7066, 0.6167], ["Te", 0.354, 0.354, 0.9837], ["Te", 0.646, 0.646, 0.0163]]}, "notes_on_the_results": {"doubts": ["In HSE06 the program warned of a possible lower state, with a gap or unpaired spins, though true metals can get that warning too. None was searched for.", "In r²SCAN its bands' parts of the mean Hall coefficient for equal paths nearly cancel, so unequal scattering could change even its sign.", "In r²SCAN its ρλ differs 4.8-fold between directions, so a polycrystal's Hall coefficient can lie far from this mean."]}, "run_times": ["r²SCAN relaxation of the crystal, with a search for lower electronic states, in our DFT code (9 atoms): 256 s on 32 vCPUs (AMD EPYC).", "r²SCAN Fermi sheets at 295 K, with their orbits in a magnetic field, in our DFT code (9 atoms): 591 s on 16 vCPUs (Intel Xeon).", "r²SCAN Fermi sheets at 0 K, with their orbits in a magnetic field, in our DFT code, 2 runs (9 atoms): 75 to 401 s each on 16 vCPUs (AMD EPYC 9755, Intel Xeon).", "PBEsol Fermi sheets at 295 K, with their orbits in a magnetic field, in our DFT code (9 atoms): 195 s on 16 vCPUs (Intel Xeon).", "PBEsol Fermi sheets at 0 K, with their orbits in a magnetic field, in our DFT code (9 atoms): 38 s on 16 vCPUs (AMD EPYC).", "LAK Fermi sheets at 295 K, with their orbits in a magnetic field, in our DFT code (9 atoms): 294 s on 16 vCPUs (Intel Xeon).", "LAK Fermi sheets at 0 K, with their orbits in a magnetic field, in our DFT code (9 atoms): 67 s on 16 vCPUs (AMD EPYC).", "HSE06 Fermi sheets at 295 K, with their orbits in a magnetic field, in our DFT code (9 atoms): 319 s on 16 vCPUs (Intel Xeon).", "HSE06 Fermi sheets at 0 K, with their orbits in a magnetic field, in our DFT code (9 atoms): 167 s on 16 vCPUs (Intel Xeon).", "r²SCAN with spin–orbit coupling Fermi sheets at 295 K, with their orbits in a magnetic field, in our DFT code (9 atoms): 839 s on 16 vCPUs (Intel Xeon).", "r²SCAN with spin–orbit coupling Fermi sheets at 0 K, with their orbits in a magnetic field, in our DFT code (9 atoms): 357 s on 16 vCPUs (Intel Xeon)."]}